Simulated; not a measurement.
{"formula": "PaPuV2O8", "space_group": "P1", "property": "magnetic ground state among collinear orders", "method": {"name": "r²SCAN", "program": "dft", "known_error": "On compounds of Ce, Yb and the actinides in our tests, it told rightly whether a magnet has a net moment or is an antiferromagnet in 29 of 41, and gave moments to 30 of 43 that have no magnetic order. Its competing phases and elements may have used any of our builds. Put on one zero, their energies agreed within 0.13 meV per atom in nine of ten, but about one magnetic run in fifty ended in another state."}, "notes": ["The moments are spins alone, and a site's is that within a sphere whose radius is about 0.4 of its atom's shortest bond.", "A label such as V2 counts that element's sites, in the structure's order.", "The values with spin–orbit coupling rest on a further run, with no atom moved and the spins started along c. All the others leave it out. A small change in an actinide's spin doesn't show that the coupling matters little.", "The polarisation is averaged over about 0.1 eV.", "Few compounds of Pa have been made, so a missing competing phase is likelier than usual.", "A partly filled 5f shell has several states in r²SCAN, and a calculation can end in one that is up to 0.1 eV per atom above the lowest, with another gap and another ranking of the magnetic orders. An order of the 5f electrons can distort a crystal far more here than it really does: in our tests it strained a cubic one by 3.5%.", "The moments on plutonium are the spins alone, without the orbital moment, which opposes the spin and is usually as large or larger. The real moments on plutonium, and their order, may be quite different, or they may vanish.", "The fillings of the 5f orbitals in these states weren't compared, so some of the difference between them may not be a coupling of the spins.", "Without a U, r²SCAN can turn an insulating oxide or halide with moments into a metal.", "r²SCAN can give a metal moments that are too large, or that the real one lacks, and can choose the wrong order."], "caution": "Some of these results are doubtful; see the notes after them.", "values": {"magnetic_order": "ferromagnetic", "kind_of_order_is_decided_in_this_method": true, "net_moment_μB_per_formula_unit": 7.0, "magnetisation_T": 0.58, "site_moments_μB": {"Pa": 0.11, "Pu": 3.77, "V2": 1.22, "V1": 0.85, "O5": -0.03}, "spin_polarisation_at_fermi_level_percent": 100, "whole_band_gap_of_the_insulating_spin_eV": 3.49, "with_spin_orbit": {"sizes_of_spin_moments_μB": {"Pu": 3.57, "V": {"from": 0.86, "to": 1.23}}, "net_spin_moment_μB_per_formula_unit": 6.84}, "without_it_on_the_same_k_points": {"sizes_of_spin_moments_μB": {"Pu": 3.77, "V": {"from": 0.85, "to": 1.22}}, "net_spin_moment_μB_per_formula_unit": 7.0}, "list_of_orders_from_another_structure_or_filling": [{"order": "parallel spins", "energy_meV_per_magnetic_atom": 0}, {"order": "spins opposed in half of the Pu–V pairs at 3.62 Å, 1/4 at 3.76 Å and 1/4 of the V–V pairs at 3.76 Å", "energy_meV_per_magnetic_atom": 13.3}, {"order": "spins opposed in none of the Pu–V pairs at 3.62 Å, half at 3.76 Å and half of the V–V pairs at 3.76 Å", "energy_meV_per_magnetic_atom": 15.5}, {"order": "spins opposed in all of the Pu–V pairs at 3.62 Å, half at 3.76 Å and half of the V–V pairs at 3.76 Å", "energy_meV_per_magnetic_atom": 27}]}, "structure": {"cell": {"a": 4.965, "b": 5.253, "c": 6.392, "alpha": 110.99, "beta": 109.47, "gamma": 97.31}, "sites": [["Pa", "1a", 0, 0, 0], ["Pu", "1a", 0.7689, 0.2747, 0.5374], ["V", "1a", 0.2291, 0.7305, 0.4546], ["V", "1a", 0.5437, 0.5462, 0.0923], ["O", "1a", 0.0954, 0.7021, 0.688], ["O", "1a", 0.1711, 0.2726, 0.8596], ["O", "1a", 0.3752, 0.8517, 0.2054], ["O", "1a", 0.3826, 0.4274, 0.3338], ["O", "1a", 0.593, 0.9782, 0.6792], ["O", "1a", 0.6881, 0.5874, 0.8608], ["O", "1a", 0.816, 0.3443, 0.1967], ["O", "1a", 0.944, 0.9007, 0.3361]], "relaxed_in": "r²SCAN", "starting_structure": "a calculated one from the Alexandria database"}, "ground_state": {"method": "r²SCAN", "program": "dft", "energy_above_hull_meV_per_atom": 46}, "notes_on_the_results": {"notes": ["By their coarse meshes of k-points, the list's energies can be several meV off.", "The runs in the list of orders had another structure, spin state or filling of the orbitals than the ground state, so their energies don't measure the coupling of its spins.", "The crystal's structure is within 0.1 Å of space group C2.", "The crystal's relaxation began in space group I-4 with 12 atoms in the primitive cell, and didn't keep that symmetry.", "This is the lowest state found from 13 collinear starts. The list's distances and energies, per Pu or V atom, are from rougher runs with fewer k-points, on the structure to which parallel spins first relaxed. With the two compared states relaxed and with the full k-points, the best other state (spins opposed in half of the Pu–V pairs at 3.62 Å, 1/4 at 3.76 Å and 3/4 of V–V at 3.76 Å) lies 22 meV per Pu or V atom higher. The list leaves out further states, from +17.0 up.", "Parallel spins gain 124 meV per Pu or V atom by a distortion that changes the crystal's symmetry, to which an opposed order led, and the comparison allows for that. Much of that gain may come from another filling of the f orbitals, and not from the atoms' moves.", "It is a half-metal, with its gap in the minority spin. r²SCAN puts the filled 5f levels of protactinium and plutonium too high and the empty ones too low, which can close a gap, and then makes its magnetic order and spin polarisation unreliable."]}}